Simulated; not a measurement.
{"material": "amorphous Zn₇₀Zr₃₀ oxide", "family": "amorphous oxide semiconductors", "design": {"base": "Zn", "second": "Zr", "second_percent": 30, "third": null, "third_percent": 0, "fourth": null, "fourth_percent": 0}, "nominal_atomic_percent": {"O": 56.52, "Zn": 30.43, "Zr": 13.04}, "method": "One cell of this glass, which learned potentials quenched from the melt and DFT then relaxed. One cell's values scatter about the glass's. Springs kept the hot anions from pairing. So fast a quench leaves more disorder than a real glass has, and the composition may really crystallise or unmix. VASP then calculated the cells in r²SCAN+rVV10 at one k-point, without spin. A cell counts as relaxed if no force is over 0.15 eV/Å. A learned potential proposes how the ions follow a strain or a field, and directions in which it slides are pinned. That can leave one cell's modulus a fifth too high. The moduli are Voigt's averages, an upper bound. Neighbours are counted within 1.32 times the cation's usual distance to its three nearest anions, and their means are over the cations. The mean bond length averages each kind of bond's median. The formation energy is from the elements' crystals and molecules, whose runs had their own cutoff and k-meshes, with no correction. The electrons' responses are plain r²SCAN's. The spectrum is of independent electrons on a finer mesh, with the empty bands raised by HSE06's shift. Tauc's line is fitted where α is 30,000 to 200,000 per cm, and no gap is given where it ends well below the cells' lowest transitions. The index is at 633 nm, from ε∞ in a finite field, with that spectrum's dispersion.", "check_against_measurements": {"summary": "Against measurements on dense films and bulk glasses of oxides and oxynitrides, this method's mean error, and its root-mean-square error in a change, were: density 1% low and 5% (45 cases); Young's modulus 18% low and 21% (29 cases); index 1% high and 3% (34 cases); dielectric constant κ 3% low and 37% (76 cases); Tauc gap 13% low and 23% (31 cases, and 1 with no value). Over amorphous materials of all sorts, they were 1% high and 2% for 50 bond lengths, and 1% high and 13% for 53 coordination numbers. No formation energy or thermal conductivity was compared.", "properties": {"density": {"bar": "met", "least_change_taken_as_resolved": "12%"}, "Young's modulus": {"bar": "missed, with an error in a change of 21% (23% among films), against a bar of 11% and 64% for predicting no change", "least_change_taken_as_resolved": "26%"}, "refractive index": {"bar": "missed, with an error in a change of 4.1% among films, against a bar of 3.5% and 19% for predicting no change", "least_change_taken_as_resolved": "7%"}, "dielectric constant κ": {"bar": "missed, with an error in a change of 37% (45% among films), against a bar of 15% and 90% for predicting no change", "least_change_taken_as_resolved": "57%"}, "mean bond length": {"bar": "missed, with an error in a change of 2.7% among films, against a bar of 2% and 22% for predicting no change", "least_change_taken_as_resolved": "4%"}, "mean coordination number": {"bar": "missed, with an error in a change of 13% (15% among films), against a bar of 10% and 69% for predicting no change", "least_change_taken_as_resolved": "17%"}}}, "known_limit": "In the comparison with measurements, five of nine films with much La or Zr had a calculated κ of 1.6 to 1.8 times the measured one, though two of LaLuO₃ had a third too little. So a rise in κ that comes from adding either may not be real.", "atoms_in_the_cell": {"O": 56, "Zn": 30, "Zr": 13}, "density_g_per_cm3": 5.563, "youngs_modulus_gpa": 105.519, "mean_coordination": 4.977, "mean_bond_length_angstrom": 2.053, "formation_energy_ev_per_atom": -2.36, "bulk_modulus_gpa": 100.496, "shear_modulus_gpa": 39.819, "failures": [], "structure_from_the_learned_potential": {"cubic_cell_side_angstrom": 10.655, "positions_angstrom": {"O": [[1.379, 5.608, 9.369], [0.07, 2.454, 1.226], [0.219, 9.362, 5.491], [8.334, 9.352, 3.553], [6.099, 1.382, 10.317], [3.926, 7.243, 6.852], [6.783, 4.112, 9.75], [2.874, 7.381, 4.169], [7.635, 4.036, 1.473], [9.48, 7.073, 9.444], [4.791, 10.399, 8.134], [1.278, 4.147, 7.198], [9.376, 4.435, 6.48], [9.966, 5.368, 1.073], [2.84, 10.099, 3.025], [5.002, 2.117, 5.467], [9.044, 6.98, 6.789], [6.485, 4.871, 7.037], [7.781, 9.893, 6.561], [1.407, 8.083, 0.973], [3.959, 2.486, 8.117], [0.372, 10.356, 0.114], [5.288, 4.447, 2.519], [9.09, 1.456, 9.165], [3.82, 4.724, 6.819], [1.047, 6.933, 6.642], [1.826, 8.383, 8.985], [3.402, 0.391, 0.408], [5.93, 9.648, 1.401], [7.639, 1.288, 4.362], [1.381, 0.644, 7.85], [0.157, 0.497, 3.4], [7.168, 9.475, 9.663], [6.905, 6.789, 9.356], [7.317, 4.12, 4.403], [1.93, 1.869, 5.148], [5.637, 9.779, 4.565], [4.01, 5.657, 9.348], [1.481, 2.817, 9.653], [2.608, 2.462, 2.414], [5.615, 1.7, 2.404], [9.884, 1.419, 6.077], [6.377, 7.829, 7.031], [8.286, 0.878, 1.568], [3.935, 3.53, 0.355], [2.57, 5.908, 1.421], [7.453, 6.822, 4.29], [2.936, 9.849, 6.11], [2.716, 4.626, 4.261], [9.444, 4.391, 9.219], [9.932, 9.398, 8.201], [7.516, 6.838, 1.439], [9.939, 3.419, 3.725], [4.418, 8.223, 10.316], [10.447, 6.903, 3.52], [7.361, 2.23, 7.003]], "Zn": [[2.035, 9.866, 1.189], [5.96, 2.851, 3.952], [0.349, 1.188, 9.504], [5.565, 3.119, 7.145], [1.669, 10.602, 4.587], [6.312, 7.942, 0.372], [6.44, 0.64, 5.932], [10.228, 0.495, 1.624], [7.906, 0.494, 10.336], [8.077, 3.089, 8.613], [0.033, 8.519, 10.068], [3.889, 0.914, 2.493], [8.664, 7.592, 2.85], [9.456, 10.567, 4.698], [0.908, 2.329, 3.406], [3.887, 9.004, 4.268], [6.925, 5.435, 2.942], [0.836, 2.299, 6.699], [8.978, 2.793, 1.967], [10.251, 7.536, 5.338], [3.341, 0.837, 7.359], [2.489, 2.107, 0.443], [7.086, 8.516, 5.191], [8.974, 0.441, 7.512], [4.686, 8.993, 6.887], [1.612, 7.241, 2.692], [0.253, 4.043, 10.655], [10.137, 5.11, 2.934], [7.774, 5.667, 5.834], [3.343, 3.127, 5.407]], "Zr": [[10.443, 5.61, 7.858], [2.694, 7.035, 10.254], [8.088, 8.282, 8.206], [5.893, 3.124, 0.624], [2.681, 6.115, 5.765], [5.043, 10.259, 10.112], [3.355, 4.38, 2.323], [2.825, 4.087, 8.645], [6.895, 10.628, 2.829], [8.24, 5.54, 10.549], [5.412, 6.193, 7.946], [1.183, 9.317, 7.32], [8.654, 2.924, 5.384]]}}, "structure_relaxed_by_dft": {"cubic_cell_side_angstrom": 10.647, "positions_angstrom": {"O": [[1.363, 5.582, 9.388], [0.133, 2.49, 1.222], [0.223, 9.348, 5.478], [8.356, 9.356, 3.526], [6.104, 1.394, 10.302], [3.89, 7.175, 6.926], [6.729, 4.152, 9.718], [2.888, 7.356, 4.205], [7.628, 4.024, 1.442], [9.476, 7.078, 9.428], [4.81, 10.402, 8.115], [1.291, 4.188, 7.167], [9.364, 4.415, 6.487], [9.961, 5.377, 1.071], [2.846, 10.071, 3.025], [5.011, 2.096, 5.446], [9.019, 6.974, 6.787], [6.503, 4.859, 7.039], [7.779, 9.882, 6.534], [1.404, 8.075, 0.974], [3.976, 2.46, 8.131], [0.369, 10.347, 0.112], [5.288, 4.436, 2.515], [9.085, 1.486, 9.151], [3.833, 4.657, 6.786], [1.029, 6.951, 6.648], [1.804, 8.355, 8.981], [3.391, 0.421, 0.422], [5.919, 9.653, 1.383], [7.637, 1.297, 4.349], [1.384, 0.625, 7.836], [0.158, 0.524, 3.418], [7.16, 9.488, 9.646], [6.905, 6.797, 9.358], [7.313, 4.129, 4.391], [1.946, 1.841, 5.187], [5.65, 9.78, 4.513], [3.996, 5.625, 9.349], [1.47, 2.8, 9.592], [2.623, 2.447, 2.46], [5.629, 1.689, 2.384], [9.88, 1.435, 6.082], [6.351, 7.819, 7.027], [8.308, 0.887, 1.559], [3.888, 3.517, 0.364], [2.572, 5.918, 1.429], [7.468, 6.826, 4.281], [2.945, 9.815, 6.114], [2.68, 4.608, 4.255], [9.418, 4.4, 9.209], [9.907, 9.408, 8.184], [7.521, 6.842, 1.441], [9.94, 3.416, 3.723], [4.425, 8.218, 10.27], [10.456, 6.904, 3.513], [7.352, 2.209, 6.998]], "Zn": [[2.049, 9.853, 1.179], [5.958, 2.858, 3.922], [0.344, 1.172, 9.467], [5.56, 3.118, 7.119], [1.674, 10.574, 4.575], [6.302, 7.948, 0.381], [6.403, 0.62, 5.922], [10.25, 0.499, 1.636], [7.92, 0.509, 10.323], [8.054, 3.114, 8.584], [0.023, 8.51, 10.086], [3.894, 0.91, 2.49], [8.681, 7.6, 2.836], [9.449, 10.558, 4.71], [0.932, 2.344, 3.46], [3.889, 8.997, 4.305], [6.92, 5.452, 2.925], [0.841, 2.308, 6.722], [8.995, 2.798, 1.937], [10.211, 7.536, 5.326], [3.339, 0.834, 7.322], [2.376, 2.112, 0.492], [7.054, 8.497, 5.188], [8.929, 0.473, 7.506], [4.62, 8.925, 6.978], [1.639, 7.252, 2.708], [0.286, 4.085, 10.61], [10.165, 5.108, 2.925], [7.773, 5.651, 5.815], [3.348, 3.117, 5.399]], "Zr": [[10.427, 5.616, 7.845], [2.69, 7.02, 10.246], [8.071, 8.293, 8.194], [5.867, 3.138, 0.598], [2.657, 6.074, 5.787], [5.034, 10.278, 10.103], [3.347, 4.374, 2.325], [2.84, 4.053, 8.642], [6.902, 10.624, 2.822], [8.236, 5.541, 10.539], [5.432, 6.16, 7.985], [1.157, 9.29, 7.316], [8.647, 2.911, 5.36]]}}, "run_times": ["melt and quench on the learned potential PET-MAD-S 1.6 (with VASP's single points, to correct its pressure), 6 runs (99 to 101 atoms): 1,780 to 3,597 s each on 16 vCPUs (AMD EPYC, Intel Xeon).", "r²SCAN+rVV10 relaxation in VASP, 6 runs (99 to 101 atoms): 1,080 to 3,049 s each on 16 vCPUs (AMD EPYC, Intel Xeon).", "r²SCAN response to a field in VASP, 4 runs (99 to 101 atoms): 1,087 to 3,008 s each on 16 vCPUs (AMD EPYC, Intel Xeon).", "r²SCAN+rVV10 force constants in VASP, 4 runs (99 to 101 atoms): 1,390 to 1,677 s each on 16 vCPUs (AMD EPYC, Intel Xeon).", "r²SCAN+rVV10 elastic constants in VASP, 6 runs (99 to 101 atoms): 1,787 to 3,773 s each on 16 vCPUs (AMD EPYC, Intel Xeon).", "HSE06 levels in VASP, 4 runs (99 to 101 atoms): 231 to 351 s each on 16 vCPUs (AMD EPYC, Intel Xeon).", "r²SCAN optical spectrum in VASP, 4 runs (99 to 101 atoms): 1,417 to 3,060 s each on 16 vCPUs (AMD EPYC, Intel Xeon)."]}